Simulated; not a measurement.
{"formula": "NbCo3", "space_group": "P6_3mc", "property": "relaxed structure and ground state", "method": {"name": "r²SCAN+D3", "program": "dft", "in_general": "The crystal is relaxed with density functional theory in a plane-wave PAW code, using r²SCAN+D3, with spin. That is r²SCAN, a meta-GGA functional, with the D3(BJ) correction for dispersion forces. DFT starts from a learned potential's guess (PET-MAD or PET-OMat) where that lies near the starting structure, and from the starting structure too where the guess goes far. A few collinear magnetic orders are tried wherever a moment survives, and the relaxation keeps the starting symmetry unless such an order lowers it. All this is at 0 K, for perfectly ordered crystals, without zero-point energy, spin–orbit coupling or a Hubbard U. D3 adds an attraction between pairs of atoms, whose strength goes by their elements and their numbers of neighbours. It is used with Becke–Johnson damping and without its three-body term. D4 has one, but its pair terms differ too, since they depend on charges and have other fitted numbers. In the binding between layers, chains or molecules, that difference outweighed the triples in about half of 38 crystals that we compared. For some elements the pairs' strength can change abruptly with the number of neighbours, which put steps of up to 75 meV per atom in the energies of their measured crystals as we scaled the cells. Such steps turned up with Cr, Mn, Fe, Co, Ni, Ge, Mo, Tc, Ru, Pd, In, Sn, W, Re, Tl and Pb, though seldom with some of them.", "caveats": ["In our tests, without D3, r²SCAN made most magnetic metals' net moments too large, a few by over half. A weak moment can be several times too large, and even a large one may not be real.", "r²SCAN puts the magnetic metals Cr, Fe and Co too low in energy beside many of their compounds, so one that has been made can seem unstable, most of all where that element is among its competing phases. In our tests, the formation energies of CoSb, Co₂P, Zr₂Co, HfCo₂, FeGe, FeSi and Cr₃Si lay about 0.1 to 0.2 eV per atom above measured ones, but those of Pt's alloys with Cr or Fe (CrPt₃, FePt, FePt₃ and Fe₃Pt) lay about as far below.", "The real crystal is a Laves phase of the MgNi₂ type, with Co on a quarter of the Nb sites. This is an ordered model of it."]}, "notes": ["r²SCAN puts the magnetic metals Cr, Fe and Co too low in energy beside many of their compounds, so one that has been made can seem unstable, most of all where that element is among its competing phases. In our tests, the formation energies of CoSb, Co₂P, Zr₂Co, HfCo₂, FeGe, FeSi and Cr₃Si lay about 0.1 to 0.2 eV per atom above measured ones, but those of Pt's alloys with Cr or Fe (CrPt₃, FePt, FePt₃ and Fe₃Pt) lay about as far below.", "In our tests, without D3, r²SCAN made most magnetic metals' net moments too large, a few by over half. A weak moment can be several times too large, and even a large one may not be real.", "The dispersion term of r²SCAN+D3 can change abruptly with an atom's number of neighbours. As we scaled measured crystals' cells, this put steps of up to 15 meV per atom in the energies of some with Co. We didn't check this crystal or its elements' references for such a step. One could make its cell and energy wrong."], "values": {"volume_Å3_per_atom": 12.34, "density_g_per_cm3": 9.07, "formation_energy_eV_per_atom": -0.036, "band_gap_eV": 0.0, "magnetic_order": "ferromagnetic", "net_spin_moment_μB_per_formula_unit": 4.7, "largest_atomic_spin_moment_μB": 1.79}, "structure": {"cell": {"a": 4.693, "c": 15.532}, "sites": [["Nb", "2a", 0, 0, 0], ["Nb", "2a", 0, 0, 0.1911], ["Nb", "2b", "1/3", "2/3", 0.2636], ["Co", "2b", "1/3", "2/3", 0.4428], ["Co", "2b", "1/3", "2/3", 0.7242], ["Co", "2b", "1/3", "2/3", 0.9737], ["Co", "6c", 0.1645, 0.8355, 0.8513], ["Co", "6c", 0.4989, 0.5011, 0.5971]], "relaxed_in": "r²SCAN+D3", "starting_structure": "a calculated one from the Materials Project", "before_relaxation": {"space_group": "P6_3mc", "cell": {"a": 4.72, "c": 15.472}, "sites": [["Nb", "2a", 0, 0, 0], ["Nb", "2a", 0, 0, 0.19], ["Nb", "2b", "1/3", "2/3", 0.2693], ["Co", "2b", "1/3", "2/3", 0.4484], ["Co", "2b", "1/3", "2/3", 0.7239], ["Co", "2b", "1/3", "2/3", 0.9725], ["Co", "6c", 0.1648, 0.8352, 0.8505], ["Co", "6c", 0.4997, 0.5003, 0.5988]]}}, "notes_on_the_results": {"notes": ["Relaxed NbCo₃: space group P6_3mc, 24 atoms in the primitive cell, 12.34 Å³ per atom, 9.07 g/cm³", "Neighbours: Nb1 has 15 Co at 2.67 to 2.85 Å and 1 Nb at 2.97 Å. Nb2 has 12 Co (9 at 2.76 and 3 at 2.82 Å) and 4 Nb (3 at 2.93 and 1 at 2.97 Å). Nb3 has 13 Co (6 at 2.71, 4 at 2.78 and 3 at 2.92 Å) and 3 Nb at 2.93 Å. Co1 has 12 Co (6 at 2.74 and 6 at 2.75 Å) and 4 Nb (1 at 2.78 and 3 at 2.85 Å). Co2 has 6 Co (3 at 2.39 and 3 at 2.40 Å) and 6 Nb (3 at 2.76 and 3 at 2.78 Å) [icosahedron]. Co3 has 9 Co (3 at 2.34, 3 at 2.35 and 3 at 2.75 Å) and 3 Nb at 2.74 Å [icosahedron]. Co4 has 8 Co (6 at 2.32 to 2.40 and 2 at 2.74 Å) and 4 Nb (1 at 2.67, 2 at 2.71 and 1 at 2.82 Å) [icosahedron]. Co5 has 7 Co (6 at 2.33 to 2.39 and 1 at 2.75 Å) and 5 Nb (2 at 2.76, 2 at 2.79 and 1 at 2.92 Å) [icosahedron].", "Formation energy: −0.036 eV per atom, from bcc Nb (space group Im-3m) and ferromagnetic fcc Co (space group Fm-3m; r²SCAN+D3 puts this form 24 meV per atom lower than hcp Co).", "Magnetism: ferromagnetic, with a net moment of 4.70 μB per formula unit (μ₀M = 1.109 T). The moments within atomic spheres, whose radii are about 0.4 of each atom's shortest bond and so grow with it, are Nb1 −0.31, Nb2 0.24, Nb3 −0.05, Co1 1.79, Co2 1.69, Co3 1.68, Co4 1.71, Co5 1.68 μB. The opposed moments on Nb are too small to count in the order's name, and over 0.5 μB they would make it ferrimagnetic.", "This is the lowest state found from 33 collinear starts. On the structure relaxed from parallel spins, rougher runs with fewer k-points give the states these energies in meV per Co, by the share of pairs that are opposed: parallel, 0; none of Co3–Co4 at 2.34 Å, none of Co3–Co5 at 2.35 Å, all of Co2–Co5 at 2.39 Å, none of Co2–Co4 at 2.40 Å and none of Co1–Co4 at 2.74 Å, +25; none of Co3–Co4 at 2.34 Å, all of Co3–Co5 at 2.35 Å, none of Co2–Co5 at 2.39 Å, none of Co2–Co4 at 2.40 Å and none of Co1–Co4 at 2.74 Å, +26. With each relaxed and with the full k-points, the best other state lies 20 meV per Co higher. The list leaves out further states, from +32 up.", "Band gap (r²SCAN+D3): none, so it is a metal. The density of states at the Fermi level, averaged over about 0.1 eV, is 1.17 per eV per atom. Its spin polarisation is 32%, in favour of the minority spin."]}, "run_times": {"this_calculation": ["The learned potential PET-OMat, first guess at the structure, which DFT may not use (24 atoms): 7 s on 4 vCPUs (Intel Xeon).", "r²SCAN+D3 single point (24 atoms, 50 k-points, spin-polarised): 5.1 min on 4 vCPUs (Intel Xeon).", "r²SCAN+D3 single point, 18 runs (24 atoms, 192 k-points, spin-polarised, light settings): 61 s to 20 min each on 16 vCPUs, summing to 1.9 h.", "r²SCAN+D3 single point, 2 runs (48 atoms, spin-polarised, light settings): 17 min (96 k-points) and 32 min (128 k-points) on 32 vCPUs (AMD EPYC).", "r²SCAN+D3 relaxation, 4 runs (spin-polarised): from 59 s (24 atoms, 192 k-points, 7 steps) to 4.3 min (24 atoms, 192 k-points, 6 steps) on 16 vCPUs (AMD EPYC), summing to 12 min.", "r²SCAN+D3 single point (24 atoms, 192 k-points, light settings): 60 s on 4 vCPUs (Intel Xeon).", "r²SCAN+D3 single point, 16 runs (spin-polarised): from 18 s (24 atoms, 192 k-points, light settings) to 4.3 min (24 atoms, 484 k-points) on 16 vCPUs, summing to 16 min.", "r²SCAN+D3 single point, with its SCF unconverged, 2 runs (48 atoms, spin-polarised, light settings): 8.4 min (128 k-points) and 12 min (96 k-points) on 16 vCPUs (AMD EPYC).", "r²SCAN+D3 single point with band energies (24 atoms, 484 k-points, bands at 90 k-points, spin-polarised): 1.8 min on 16 vCPUs (AMD EPYC).", "s-dftd3, D3 dispersion energies at several volumes (24 atoms): 1 s on 4 vCPUs (AMD EPYC).", "Together these used 70 vCPU-hours."]}}